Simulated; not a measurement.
{"formula": "Mg2Pd2Si", "space_group": "C2/c", "property": "band gap", "method": {"name": "HSE06, without phonons or spin–orbit coupling", "program": "dft", "known_error": "In our tests HSE06 closed several narrow gaps, of up to 0.3 eV, and an optical one of 0.75 eV. A zero can also be false where the real crystal has a lower symmetry."}, "structure": {"cell": {"a": 9.512, "b": 5.349, "c": 6.806, "beta": 104.72}, "sites": [["Mg", "8f", 0.1537, 0.1172, 0.1496], ["Pd", "8f", 0.1237, 0.3742, 0.4898], ["Si", "4e", 0, 0.6815, 0.25]], "relaxed_in": "r²SCAN", "starting_structure": "a calculated one from the Alexandria database"}, "values": {"band_gap_eV": 0.0}, "ground_state": {"method": "r²SCAN", "program": "dft", "energy_above_hull_meV_per_atom": 32, "band_gap_eV": 0.0, "magnetic_order": "none"}, "run_times": {"this_property": ["HSE06 single point with band energies (10 atoms, 100 k-points, bands at 8 k-points): 2.0 min on 16 vCPUs (AMD EPYC)."]}}